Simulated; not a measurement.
{"formula": "SrFeGa3", "space_group": "Pm-3m", "property": "altermagnetism and spin splitting", "method": {"name": "r²SCAN", "program": "dft", "known_error": "Its classing of a given order agreed with a second analysis for all 137 antiferromagnets in our tests, so it is as sure as the calculated order and structure."}, "notes": ["In the calculated order, spins are opposed in all of the Fe–Fe pairs at 4.65 Å and in none at 6.58 Å. The real crystal's pattern can be another.", "The remaining notes are on the crystal's structure and ground state.", "r²SCAN puts the magnetic metals Cr, Fe and Co too low in energy beside many of their compounds, so one that has been made can seem unstable, most of all where that element is among its competing phases.", "r²SCAN can give a metal moments that are too large, or that the real one lacks, and can choose the wrong order."], "structure": {"cell": {"a": 4.655}, "sites": [["Sr", "1a", 0, 0, 0], ["Fe", "1b", 0.5, 0.5, 0.5], ["Ga", "3c", 0, 0.5, 0.5]], "relaxed_in": "r²SCAN", "starting_structure": "a calculated one from the Alexandria database"}, "values": {"is_altermagnet": false, "largest_spin_moment_within_a_sphere_μB": 1.89}, "ground_state": {"method": "r²SCAN", "program": "dft", "energy_above_hull_meV_per_atom": 154, "magnetic_order": "antiferromagnetic"}, "notes_on_the_results": {"notes": ["It isn't an altermagnet, since a translation takes one spin's atoms to the other's, which makes the two spins' bands the same at every k-point. None of the orders that were searched is one."]}}